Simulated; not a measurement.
{"formula": "Cs2VTe2S", "space_group": "C2/m", "property": "band gap", "method": {"name": "HSE06, without phonons or spin–orbit coupling, but for the values that name the coupling", "program": "dft", "known_error": "We have no test on such crystals, and in our tests on other compounds of early transition metals HSE06 was usually wider than the measured gap, mostly an edge of absorption, by 0.4 to 1.0 eV."}, "notes": ["The change that spin–orbit coupling makes to the gap is from HSE06 made self-consistent with it.", "Coordinates of k are in the reciprocal axes of the conventional cell."], "structure": {"cell": {"a": 14.934, "b": 7.61, "c": 10.794, "beta": 128.14}, "sites": [["Cs", "4i", 0.0808, 0, 0.3335], ["Cs", "4i", 0.2687, 0, 0.168], ["V", "4i", 0.4066, 0, 0.8494], ["Te", "4i", 0.2077, 0, 0.7631], ["Te", "4i", 0.4078, 0, 0.6189], ["S", "4g", 0, 0.2663, 0]], "relaxed_in": "r²SCAN+rVV10", "starting_structure": "a calculated one from the Open Quantum Materials Database"}, "values": {"band_gap_eV": 1.92, "gap_type": "indirect", "valence_top_at": "zone-boundary point k = (1, 0, −0.5)", "conduction_bottom_at": "Γ", "least_direct_gap_eV": 1.97, "least_direct_gap_at": "Γ", "band_gap_with_spin_orbit_eV": 1.79, "least_direct_gap_with_spin_orbit_eV": 1.89}, "ground_state": {"method": "r²SCAN+rVV10", "program": "dft", "energy_above_hull_meV_per_atom": 68, "band_gap_eV": 0.85, "band_gap_with_spin_orbit_eV": 0.84, "magnetic_order": "none"}, "run_times": {"this_property": ["HSE06 single point with band energies (12 atoms, 36 k-points, bands at 4 k-points): 23 s on 32 vCPUs (AMD EPYC).", "HSE06 single point with band energies (12 atoms, 12 k-points, bands at 1 k-point): 10 s on 16 vCPUs (AMD EPYC).", "HSE06+SOC single point with band energies (12 atoms, 12 k-points, bands at 1 k-point): 49 s on 32 vCPUs (AMD EPYC).", "Together these used 41 vCPU-minutes."]}}